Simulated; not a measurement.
{"material": "amorphous SiO₂/largely crystalline HfO₂ with an oxide layer of 75% Eu and 25% Rb", "family": "dipole layers between amorphous silica and largely crystalline hafnia", "design": {"dopant": "Rb", "codopant": "Eu", "share": 75}, "added_cations_1e14_per_cm2": {"Eu": 5.44, "Rb": 1.81}, "method": "Learned potentials made this structure. NEP89 quenched the two films, and PET-MAD relaxed them, and then, with every mass set to 25 u, melted the middle of the stack at 5000 K, held it at 3200 K for 4.5 ps, cooled it to 1400 K in 9 ps and then to 100 K, and relaxed it. r²SCAN in VASP at 420 eV (PAW, Γ point, dipole correction) then relaxed it for up to 12 steps, towards 0.12 eV/Å. Atoms tagged 0 stayed where the potentials put them, and those tagged 2 moved as one body. A threshold shift is the vacuum step of a blank, which is the same stack with a layer of HfO₂, less this stack's. The learned potential is poor for open 4f shells, so it melted Y in place of Eu, and only the DFT relaxation tells the two apart. There Eu is trivalent, with its 4f electrons held in the core, so their levels are left out of the gap. Our DFT code has no PAW file of Eu, Gd or Yb with 4f in the core, so VASP calculated these cells. The undoped ones are our DFT code's.", "check_against_measurements": "This method missed its check: for six elements, differences between mean shifts were 0.32 V off, where 0.25 was allowed and predicting no change gives 0.44. That supports a large change's direction, and not its size. The other quantities are unchecked. No measured shift was compared for Eu. No measured shift was compared for Rb.", "limits": "There is no silicon channel, gate metal or fixed charge, and the layer was put at the interface by hand. The potentials have no explicit long-range electrostatics. PET-MAD's energies favour large dipoles more than r²SCAN's do, so it probably exaggerates differences between layers. The slab's free faces can set its gap. The melt's height is fixed by an assumed volume for each oxide, which the added thickness mostly repeats.", "note": "This is one small glass. Its step scatters from glass to glass by 0.6 to 1.2 V, depending on the layer, so only the mean of many is a prediction. A state's shares are of its weight inside VASP's PAW spheres, and another division would give other shares.", "zero_of_the_shifts": "The blank only adds HfO₂ to HfO₂, which should shift nothing, yet its vacuum step lies 0.26 ± 0.05 V from that of the stack with no layer, for an unknown cause. So the zero of these shifts is unsure by about that much, and those from the blank were mostly more negative than the measured ones.", "threshold_shift_of_all_cells_V": {"mean": -0.809, "standard_error": 0.083, "cells": 127, "mean_from_the_stack_with_no_layer": -0.547}, "r2SCAN": {"vacuum_step_hafnia_less_silica_eV": -2.0, "slab_gap_eV": 3.527, "highest_filled_state_shares": {"O": 0.91, "Si": 0.01, "Hf": 0.0, "Eu": 0.07, "Rb": 0.01}, "lowest_empty_state_shares": {"O": 0.14, "Si": 0.0, "Hf": 0.86, "Eu": 0.0, "Rb": 0.0}, "threshold_shift_V": 0.298, "largest_force_left_eV_per_angstrom": 1.739, "dopants": {"Eu": {"effective_coordination_number": 5.71, "oxygen_bond_angstrom": 2.344, "share_of_its_oxygens_on_Si": 0.67, "share_of_its_oxygens_on_Hf": 0.48}, "Rb": {"effective_coordination_number": 7.0, "oxygen_bond_angstrom": 2.932, "share_of_its_oxygens_on_Si": 0.94, "share_of_its_oxygens_on_Hf": 0.19}}, "Si_O_Si_bridges": 38, "oxygens_on_one_Si": 20, "O_O_bonds": 0}, "structure_from_the_learned_potentials": {"cell_angstrom": [10.5, 10.5, 29.0], "elements": "O O O O O Si Si Si Si O Si Si O O O O O O O O Si Si O O Si Si O O O O Si O O Si Si O O Si O O Si Si Si Si O Si O O O O O O Si Si O O O Si O O O O O Si O O O O O Si O O Hf O Hf Hf Hf Hf O O O O O O O O O O O Hf O O O O O O O O O O O O O O Hf Hf Hf O O O O O Hf Hf Hf O O O O O Hf Hf Hf Hf Hf Hf O Hf O Hf Hf O O O O O Hf Hf O O Hf O O O Eu O Eu Rb O O O Eu O Eu O Rb O Eu O Eu O O", "tags": "011010011110010011100101011000111100001111111011100001110000000000111001221111211121211221222121121212211212212121211212122122221122111121222112111111111111111111", "positions_angstrom": [[1.5, 6.109, 8.442], [3.572, 3.313, 13.893], [0.525, 1.449, 11.527], [9.453, 1.032, 5.115], [0.829, 8.076, 14.541], [4.208, 8.184, 6.12], [9.647, 2.476, 5.91], [10.377, 7.047, 15.408], [3.947, 7.918, 11.021], [4.261, 9.498, 10.671], [7.866, 4.57, 9.384], [3.072, 6.487, 8.308], [7.533, 4.379, 7.811], [0.894, 6.019, 16.198], [8.498, 3.562, 5.496], [2.8, 2.696, 7.434], [2.227, 1.55, 9.683], [2.262, 3.462, 11.537], [9.733, 7.712, 16.784], [9.347, 2.106, 7.473], [7.524, 4.675, 6.225], [3.183, 4.297, 12.596], [7.769, 8.031, 7.554], [3.162, 1.069, 12.143], [6.704, 9.218, 7.584], [10.468, 6.527, 8.807], [1.708, 5.161, 18.334], [3.265, 4.152, 5.35], [8.193, 6.123, 5.84], [9.105, 8.671, 5.314], [2.081, 1.856, 11.281], [4.53, 4.758, 11.754], [9.343, 0.424, 9.599], [7.194, 2.007, 11.241], [9.963, 10.041, 5.626], [0.976, 9.902, 5.107], [5.645, 8.907, 6.398], [2.952, 1.328, 8.299], [6.436, 7.012, 15.862], [10.008, 9.537, 11.889], [6.708, 2.175, 16.127], [5.875, 5.666, 11.574], [9.776, 0.479, 11.216], [5.024, 7.039, 15.013], [0.026, 7.395, 10.144], [2.338, 2.895, 5.877], [6.255, 0.863, 10.468], [3.58, 6.912, 9.78], [6.684, 5.456, 10.109], [3.351, 7.867, 7.473], [0.69, 3.065, 5.745], [9.98, 10.101, 7.248], [4.397, 5.188, 5.988], [5.196, 10.402, 9.726], [5.996, 9.168, 9.01], [6.366, 0.906, 15.259], [5.934, 4.643, 5.785], [2.359, 10.478, 5.722], [3.961, 5.355, 7.556], [3.424, 9.337, 5.3], [2.252, 0.192, 7.354], [2.692, 1.472, 5.127], [4.458, 0.77, 8.562], [8.807, 7.499, 6.447], [10.143, 7.243, 7.31], [4.354, 6.725, 5.373], [2.716, 8.031, 12.026], [9.328, 5.355, 9.233], [7.808, 3.123, 10.166], [9.003, 0.622, 8.03], [7.481, 0.161, 7.6], [5.341, 7.237, 11.565], [3.945, 5.064, 23.464], [5.095, 3.313, 23.889], [7.904, 8.53, 19.757], [2.714, 1.476, 16.542], [0.317, 6.683, 18.211], [0.481, 10.412, 18.439], [10.345, 3.322, 23.893], [1.514, 10.332, 20.209], [4.108, 10.318, 20.1], [1.577, 3.336, 20.187], [2.653, 3.32, 23.84], [9.674, 4.741, 18.586], [5.416, 5.064, 22.075], [9.763, 1.909, 18.665], [9.218, 7.046, 19.485], [5.414, 8.566, 22.073], [10.342, 10.322, 23.888], [5.368, 10.301, 18.517], [7.9, 10.32, 23.838], [7.942, 8.57, 21.881], [5.416, 1.567, 22.07], [5.342, 3.075, 16.422], [2.65, 10.317, 23.836], [6.761, 10.424, 20.179], [4.201, 4.919, 18.072], [2.694, 1.572, 21.881], [3.762, 6.95, 16.16], [2.692, 8.571, 21.876], [6.664, 8.736, 18.22], [5.092, 10.316, 23.886], [5.09, 6.814, 23.888], [6.791, 5.082, 18.213], [5.514, 3.49, 18.389], [1.28, 10.322, 22.363], [3.081, 1.618, 19.91], [7.943, 5.068, 21.883], [10.341, 6.819, 23.889], [3.986, 8.992, 17.934], [7.898, 6.823, 23.839], [6.868, 1.563, 17.91], [6.534, 3.316, 22.363], [8.089, 1.464, 19.617], [1.284, 3.323, 22.365], [1.328, 0.01, 16.569], [6.791, 6.817, 20.251], [7.945, 1.572, 21.882], [7.065, 5.584, 12.641], [7.902, 3.32, 23.84], [3.034, 5.177, 19.798], [3.943, 8.565, 23.461], [9.193, 8.569, 23.466], [8.061, 5.254, 19.707], [6.53, 6.816, 22.364], [9.196, 5.069, 23.467], [2.649, 6.821, 23.832], [3.948, 1.566, 23.464], [1.733, 1.568, 18.429], [0.673, 3.41, 18.292], [6.531, 10.318, 22.363], [0.165, 8.571, 22.076], [3.515, 0.442, 15.131], [7.136, 3.273, 20.059], [4.225, 3.299, 20.027], [4.996, 5.534, 14.453], [9.197, 1.571, 23.468], [2.838, 8.542, 19.738], [0.166, 1.575, 22.077], [2.694, 5.066, 21.879], [1.279, 6.82, 22.36], [4.054, 6.938, 19.763], [1.704, 3.193, 16.464], [0.164, 5.07, 22.075], [0.699, 7.713, 12.2], [4.669, 8.434, 14.329], [2.873, 4.947, 15.399], [7.895, 8.088, 10.704], [9.164, 10.053, 19.273], [8.441, 1.159, 11.865], [1.542, 6.806, 20.238], [7.354, 5.184, 14.688], [4.197, 1.471, 18.069], [4.724, 1.487, 13.514], [7.841, 3.223, 15.742], [7.926, 9.281, 14.632], [2.302, 5.45, 13.339], [5.348, 6.893, 17.89], [1.293, 8.513, 18.363], [2.764, 8.891, 15.384], [6.315, 2.535, 12.45], [9.259, 6.402, 14.452]]}, "structure_after_r2SCAN": {"cell_angstrom": [10.5, 10.5, 29.0], "elements": "O O O O O Si Si Si Si O Si Si O O O O O O O O Si Si O O Si Si O O O O Si O O Si Si O O Si O O Si Si Si Si O Si O O O O O O Si Si O O O Si O O O O O Si O O O O O Si O O Hf O Hf Hf Hf Hf O O O O O O O O O O O Hf O O O O O O O O O O O O O O Hf Hf Hf O O O O O Hf Hf Hf O O O O O Hf Hf Hf Hf Hf Hf O Hf O Hf Hf O O O O O Hf Hf O O Hf O O O Eu O Eu Rb O O O Eu O Eu O Rb O Eu O Eu O O", "tags": "011010011110010011100101011000111100001111111011100001110000000000111001221111211121211221222121121212211212212121211212122122221122111121222112111111111111111111", "positions_angstrom": [[1.5, 6.109, 8.442], [3.618, 3.657, 13.92], [0.507, 1.515, 11.485], [9.453, 1.032, 5.115], [0.676, 9.14, 14.07], [4.208, 8.184, 6.12], [9.647, 2.476, 5.91], [10.448, 8.06, 15.054], [3.91, 8.009, 11.016], [4.161, 9.56, 10.563], [7.889, 4.605, 9.35], [3.072, 6.487, 8.308], [7.533, 4.379, 7.811], [1.203, 7.249, 15.724], [8.498, 3.562, 5.496], [2.8, 2.696, 7.434], [2.346, 1.507, 9.765], [2.399, 3.396, 11.568], [9.819, 8.679, 16.42], [9.347, 2.106, 7.473], [7.524, 4.675, 6.225], [3.181, 4.483, 12.528], [7.769, 8.031, 7.554], [2.96, 0.9, 12.387], [6.704, 9.218, 7.584], [10.474, 6.538, 8.771], [2.231, 6.418, 17.713], [3.265, 4.152, 5.35], [8.193, 6.123, 5.84], [9.105, 8.671, 5.314], [2.096, 1.821, 11.341], [4.568, 4.866, 11.734], [9.334, 0.454, 9.582], [7.282, 2.121, 11.161], [9.963, 10.041, 5.626], [0.976, 9.902, 5.107], [5.645, 8.907, 6.398], [2.952, 1.328, 8.299], [6.745, 8.228, 15.09], [10.003, 9.561, 11.78], [7.244, 3.169, 15.716], [5.904, 5.768, 11.478], [9.795, 0.5, 11.156], [5.322, 8.26, 14.285], [0.031, 7.483, 10.053], [2.338, 2.895, 5.877], [6.113, 0.968, 10.638], [3.393, 6.982, 9.844], [6.64, 5.424, 10.018], [3.351, 7.867, 7.473], [0.69, 3.065, 5.745], [9.98, 10.101, 7.248], [4.397, 5.188, 5.988], [5.198, 10.446, 9.729], [6.052, 9.234, 9.049], [6.626, 1.774, 15.354], [5.934, 4.643, 5.785], [2.359, 10.478, 5.722], [3.961, 5.355, 7.556], [3.424, 9.337, 5.3], [2.252, 0.192, 7.354], [2.692, 1.472, 5.127], [4.458, 0.77, 8.562], [8.807, 7.499, 6.447], [10.143, 7.243, 7.31], [4.354, 6.725, 5.373], [2.836, 8.262, 12.223], [9.335, 5.395, 9.237], [7.914, 3.115, 10.042], [9.003, 0.622, 8.03], [7.481, 0.161, 7.6], [5.363, 7.33, 11.355], [4.507, 6.363, 22.786], [5.657, 4.612, 23.211], [8.386, 9.82, 19.076], [2.994, 2.675, 15.815], [0.797, 7.932, 17.754], [0.928, 11.712, 17.79], [10.906, 4.622, 23.215], [2.036, 11.592, 19.571], [4.626, 11.645, 19.335], [2.119, 4.603, 19.561], [3.214, 4.619, 23.162], [10.184, 6.025, 18.061], [5.977, 6.363, 21.397], [10.262, 3.171, 18.155], [9.718, 8.31, 19.026], [5.976, 9.865, 21.394], [10.903, 11.62, 23.21], [5.858, 11.579, 17.63], [8.461, 11.619, 23.16], [8.503, 9.869, 21.203], [5.978, 2.866, 21.392], [6.112, 4.374, 15.767], [3.212, 11.616, 23.157], [7.265, 11.674, 19.532], [4.707, 6.162, 17.318], [3.256, 2.871, 21.202], [4.054, 8.41, 15.401], [3.254, 9.87, 21.198], [7.219, 10.054, 17.501], [5.654, 11.615, 23.207], [5.651, 8.113, 23.209], [7.33, 6.331, 17.499], [6.026, 4.753, 17.76], [1.842, 11.621, 21.684], [3.632, 2.875, 19.208], [8.505, 6.367, 21.205], [10.902, 8.118, 23.211], [4.524, 10.182, 17.376], [8.46, 8.122, 23.16], [7.396, 2.902, 17.432], [7.095, 4.615, 21.685], [8.587, 2.712, 19.062], [1.845, 4.622, 21.686], [1.404, 1.429, 15.855], [7.253, 8.112, 19.557], [8.506, 2.871, 21.204], [7.205, 5.759, 12.417], [8.464, 4.619, 23.162], [3.574, 6.424, 19.137], [4.504, 9.864, 22.783], [9.755, 9.868, 22.788], [8.529, 6.549, 19.061], [7.091, 8.115, 21.686], [9.758, 6.368, 22.789], [3.21, 8.12, 23.153], [4.51, 2.865, 22.786], [2.248, 2.772, 17.78], [1.133, 4.646, 17.756], [7.093, 11.616, 21.685], [0.726, 9.87, 21.398], [4.012, 1.209, 15.067], [7.602, 4.59, 19.457], [4.745, 4.618, 19.372], [5.115, 6.685, 13.935], [9.758, 2.87, 22.789], [3.347, 9.865, 19.035], [0.728, 2.874, 21.398], [3.256, 6.365, 21.2], [1.84, 8.119, 21.682], [4.5, 8.184, 19.102], [1.963, 4.444, 15.962], [0.726, 6.369, 21.396], [0.712, 7.624, 12.11], [5.141, 9.6, 13.378], [3.17, 6.185, 15.15], [7.932, 8.162, 10.716], [9.647, 11.342, 18.677], [8.45, 1.188, 11.799], [2.037, 8.099, 19.594], [7.568, 6.01, 14.5], [4.701, 2.893, 17.352], [5.029, 1.595, 13.164], [8.486, 3.909, 15.156], [8.618, 10.583, 14.47], [2.255, 5.728, 13.0], [5.827, 8.24, 17.207], [1.727, 9.807, 17.691], [2.791, 9.956, 14.086], [6.55, 2.888, 12.346], [9.531, 7.196, 14.028]]}, "run_times": ["melt and quench of 2 cells with the learned potential PET-MAD, 64 runs (162 atoms): 2,958 to 5,435 s each on 4 vCPUs (AMD EPYC, Intel Xeon).", "r²SCAN relaxation in VASP, 127 runs (162 atoms): 1,085 to 6,194 s each on 16 vCPUs (AMD EPYC, Intel Xeon).", "HSE06 single point in VASP, 4 runs (162 atoms): 1,265 to 1,934 s each on 16 vCPUs (AMD EPYC, Intel Xeon)."]}